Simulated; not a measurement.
{"formula": "HfB2O5", "space_group": "P2_1/c", "property": "the elastic constants, and the bulk, shear and Young's moduli", "method": {"name": "small strains, starting from the crystal as relaxed in revPBE+D3", "program": "our DFT code", "run_in": "revPBE+D3", "as_run": ["Our DFT code strained the relaxed crystal, in revPBE+D3."], "in_general": "The cell is strained slightly along each independent direction, its atoms are relaxed, and the elastic constants are read from the stresses, in the ground state's own method and magnetic order. The moduli are Hill's means for a dense polycrystal at 0 K. They say how a perfect crystal gives at first, and nothing of when it yields or breaks. Our DFT code, VASP or ABINIT gives the forces and stresses, and our own scripts fit the constants to them. Outside our DFT code they also relax the atoms, and they correct VASP's stress for its cutoff."}, "notes": ["Our DFT code strained the relaxed crystal, in revPBE+D3."], "structure": {"cell": {"a": 4.404, "b": 6.938, "c": 8.995, "beta": 90.82}, "sites": [["Hf", "4e", 0.002, 0.113, 0.1708], ["B", "4e", 0.4645, 0.0864, 0.6661], ["B", "4e", 0.4726, 0.7293, 0.5766], ["O", "4e", 0.2127, 0.5891, 0.8217], ["O", "4e", 0.2319, 0.5966, 0.532], ["O", "4e", 0.3046, 0.1554, 0.8078], ["O", "4e", 0.3277, 0.605, 0.1501], ["O", "4e", 0.3459, 0.2208, 0.5539]], "relaxed_in": "revPBE+D3", "starting_structure": "a calculated one from the Materials Project"}, "values": {"bulk_modulus_in_GPa": 222, "shear_modulus_in_GPa": 138, "Young's_modulus_in_GPa": 343}, "notes_on_the_results": {"notes": ["Elastic constants in GPa (atoms relaxed under strains of about 1%, x along a and y in the plane of a and b): C₁₁ = 390, C₁₂ = 133, C₁₃ = 101, C₂₂ = 434, C₂₃ = 147, C₃₃ = 432, C₄₄ = 149, C₅₅ = 130, C₆₆ = 125, C₁₅ = −25.9, C₂₅ = 0.0, C₃₅ = −25.5, C₄₆ = −8.9.", "A polycrystal, by Hill's mean: bulk modulus 222 GPa, shear modulus 138 GPa, Young's modulus 343 GPa, Poisson's ratio 0.24."]}, "run_times": {"this_calculation": ["Our DFT code, revPBE+D3 relaxation in a fixed cell for the elastic constants, 9 runs (32 atoms, 72 k-points): from 11 s to 60 s (both of those: 5 steps) on 16 vCPUs, summing to 4.3 min."]}}